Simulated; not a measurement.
{"property": "formation energy and charge levels of a defect in a 2D semiconductor or insulator", "host": "monolayer MoS₂ (2H)", "formula": "MoS2", "defect": "Nb on a site of Mo beside N on a site of S", "symbol": "Nb_Mo–N_S", "series": ["Atoms on a site of Mo, beside N on a site of S, in monolayer MoS₂, with what is put in changing", "Monolayers with Nb on the site of a cation beside N on the site of an anion, with the host changing"], "method": "Plane-wave PAW DFT in our DFT code, on a free-standing monolayer that repeats only in its plane, with no symmetry and no vibrations. r²SCAN+rVV10 made 76 rough relaxations in a cell of 48 sites at one k-point, from different sites, remade bonds, random moves and net spins, and from the lowest neutral shapes among 120 relaxations in the learned potential PET-MAD and in another. r²SCAN+rVV10 relaxed the lowest few at each charge in the main cell of 108 sites at Γ, and HSE06, which has no dispersion here, relaxed the lowest few of those, and each charge's shape at the next. r²SCAN+rVV10 also tried HSE06's lowest. rev-vdW-DF2 relaxed only r²SCAN+rVV10's lowest, or failing that HSE06's. Each of these three functionals has its own lattice, which is held. Forces were brought under 0.025 eV/Å. The charges from −2 to +2 were tried. The screened hybrid is a single point on HSE06's structure. It is r²SCAN with a share of exact exchange that follows the sheet's calculated screening, from 6% at short range to 100% at long range. Spin–orbit coupling is only in the values that name it, which are single points with any moment along the normal. Each listed charge's lowest state in the main cell was tested by our DFT code's search for lower electronic states. A charged cell is corrected to a lone defect by our own form of the dielectric-slab correction (after Komsa and others, Phys. Rev. X 4, 031044), with r²SCAN+rVV10's static polarisabilities and the far atoms' potentials.", "lab_check_and_known_error": "This kind missed its lab check for levels, sites and ionisation energies, and passed it for the type of doping. The levels were measured by tunnelling in Mo and W dichalcogenides on substrates, while these sheets are free, and are themselves uncertain by 0.1 to 0.35 eV. With spin–orbit shifts added, HSE06's one-electron levels missed 21 measured depths by 0.30 eV on average (14% of the gap, against a mark of 10%), mostly by being shallower, and ordered 87% of clearly different pairs rightly. Its charge transition levels missed 12 by 0.29 eV (15%), the screened hybrid's by 0.27 (14%), and both ordered only 55% rightly. HSE06 had the measured type of doping in 24 of 26 cases, and the site, shape or spin in 10 of 14, some of them measured on thicker crystals, and two hosts' ionisation energies missed by 3% on average. Before doubtful measurements were set aside those were 25 of 29, 10 of 15 and, for three hosts, 6%. No formation energy was checked against a measurement. In r²SCAN+rVV10, and mostly in Mo and W dichalcogenides, a cell about twice as large moved formation energies and levels by 0.02 eV on average (under 1% of the mean energy or gap), though a shallow carrier's can move by 0.2. In that functional VASP repeated 49 formation energies to 0.02 eV on average (0.7% of their mean size), and 99 levels to under 0.01 eV (0.3% of the gap). In 59 cases from across this kind, a search with three times the starts found an HSE06 state that was over 0.1 eV lower (4% of a typical gap) at 10 of 195 charges, by up to 0.85 eV, though at none in a Mo or W dichalcogenide.", "definitions": "A defect counts as named while its guests stay near their sites and no other atom leaves its own by most of a bond. Other defects of the same atoms, such as swaps, weren't searched in full. Charge transition levels are thermodynamic, between the lowest shapes and spins found at each charge, and include the weakly screened energy of charging a sheet in vacuum. Of the band gaps, only the screened hybrid's and G₀W₀'s have that energy too, so a level just beyond another method's edge (a negative depth) can be inside a free sheet's gap. The screened hybrid's depths can be a few tenths of an eV too large, as its gap is mostly wider than G₀W₀'s and lacks spin–orbit coupling. A substrate or a dielectric would narrow the gap, and make donors and acceptors shallower. A carrier spreads over the cell if its mean weight on the outer half of the atoms is over 60% of that on all. A charge that is only such a carrier isn't counted, and a method that doesn't hold a charge has no value for its levels. A defect that is positive at mid-gap acts as a donor, and one that is negative as an acceptor, while a neutral one may still be a deep trap. There two charges are given where a level lies within 0.1 eV, and a neutral defect's spread carrier counts as given up. The screening length is 2π times the in-plane polarisability. One-electron levels are Kohn–Sham eigenvalues above that method's valence band, aligned by the far atoms with no charge correction. They're among the ten bands on either side of the last filled one, less those that spread over the cell. Without spin or spin–orbit coupling each holds two electrons. HSE06's solid reservoirs have r²SCAN+rVV10's cells, which are scaled to its own minimum unless they hold layers, chains or molecules. In a limit that is rich in one of the host's elements, the monolayer sets the other's, and no further compound is considered. A method in which the monolayer is unstable against its elements has no such limits. Heights count from the bent sheet, and nearest atoms are in Å from the defect's middle, with z along the normal. Moments are Hirshfeld's. A small v is a vacancy.", "notes": ["At the charge +2, HSE06 didn't hold a further hole at the defect.", "In the screened hybrid the charge +1 is stable over less than 0.15 eV, which is within the method's error.", "In HSE06 the charge -2 is stable over less than 0.15 eV, which is within the method's error."], "host_values": {"lattice_constants_Å": {"HSE06": [3.15], "r²SCAN+rVV10": [3.172], "rev-vdW-DF2": [3.17]}, "bonds_in_HSE06_Å": {"Mo–S": [2.39]}, "band_gap_eV": {"HSE06": 2.22, "screened hybrid": 2.75, "r²SCAN+rVV10": 1.77, "rev-vdW-DF2": 1.73, "r²SCAN+rVV10 with spin–orbit coupling": 1.73, "G₀W₀ from r²SCAN, on HSE06's structure": 2.49}, "valence_band_from_the_vacuum_eV": {"HSE06": -6.38, "screened hybrid": -6.66, "r²SCAN+rVV10": -6.16, "rev-vdW-DF2": -6.16, "r²SCAN+rVV10 with spin–orbit coupling": -6.12}, "static_screening_length_in_r²SCAN+rVV10_Å": 42.2, "formation_energy_eV_per_formula_unit": {"HSE06": -2.92, "r²SCAN+rVV10": -2.78, "rev-vdW-DF2": -2.68}}, "formation_energy_when_neutral_eV": {"from bcc Nb, N₂ gas, bcc Mo and α-S": {"HSE06": 1.53, "r²SCAN+rVV10": 1.09, "rev-vdW-DF2": 1.14}, "on the two limits": "They are lower bounds, since a guest's own compounds with the host's elements may form first, which can raise them by several eV.", "Mo-rich, with Nb from bcc Nb and N from N₂ gas": {"HSE06": 0.06, "r²SCAN+rVV10": -0.3, "rev-vdW-DF2": -0.19}, "S-rich, with Nb from bcc Nb and N from N₂ gas": {"HSE06": -1.4, "r²SCAN+rVV10": -1.69, "rev-vdW-DF2": -1.53}}, "energy_to_part_it_into_its_two_neutral_defects_eV": {"HSE06": 0.42, "r²SCAN+rVV10": 0.42, "rev-vdW-DF2": 0.47}, "charge_with_the_Fermi_level_at_mid_gap": {"HSE06": "-1", "screened hybrid": "0 or -1", "r²SCAN+rVV10": "0 or -1", "rev-vdW-DF2": "0 or -1"}, "charges_stable_within_the_gap": {"HSE06": [0, -1, -2], "screened hybrid": [1, 0, -1, -2]}, "charge_transition_levels": [{"transition": "(+1/0)", "caution": "Some of these results are doubtful; see the notes after them.", "from_the_vacuum_eV": {"HSE06": -6.59, "screened hybrid": -6.56}, "above_the_valence_band_eV": {"HSE06": -0.21, "screened hybrid": 0.1}, "below_the_conduction_band_eV": {"HSE06": 2.44, "screened hybrid": 2.65}, "notes_on_the_results": {"caution": ["The defect overlaps its images, so this value depends on the cell's size."]}}, {"transition": "(0/-1)", "from_the_vacuum_eV": {"HSE06": -5.37, "screened hybrid": -5.36, "r²SCAN+rVV10": -5.28, "rev-vdW-DF2": -5.27, "r²SCAN+rVV10 with spin–orbit coupling": -5.27}, "above_the_valence_band_eV": {"HSE06": 1.0, "screened hybrid": 1.3, "r²SCAN+rVV10": 0.88, "rev-vdW-DF2": 0.89, "r²SCAN+rVV10 with spin–orbit coupling": 0.85}, "below_the_conduction_band_eV": {"HSE06": 1.22, "screened hybrid": 1.45, "r²SCAN+rVV10": 0.88, "rev-vdW-DF2": 0.84, "r²SCAN+rVV10 with spin–orbit coupling": 0.88}}, {"transition": "(-1/-2)", "from_the_vacuum_eV": {"HSE06": -4.24, "screened hybrid": -4.25, "r²SCAN+rVV10": -4.23, "rev-vdW-DF2": -4.27, "r²SCAN+rVV10 with spin–orbit coupling": -4.23}, "above_the_valence_band_eV": {"HSE06": 2.13, "screened hybrid": 2.41, "r²SCAN+rVV10": 1.93, "rev-vdW-DF2": 1.89, "r²SCAN+rVV10 with spin–orbit coupling": 1.9}, "below_the_conduction_band_eV": {"HSE06": 0.09, "screened hybrid": 0.35, "r²SCAN+rVV10": -0.16, "rev-vdW-DF2": -0.16, "r²SCAN+rVV10 with spin–orbit coupling": -0.17}}], "agreement_of_the_methods": "HSE06, r²SCAN+rVV10 and rev-vdW-DF2 agree on the sign of the formation energy from the elements, and span 0.44 eV, or 29% of the largest. HSE06, screened hybrid, r²SCAN+rVV10 and rev-vdW-DF2 agree on its charge at mid-gap, though a level lies close to there. From the vacuum, the 2 functionals' (+1/0) levels span 0.03 eV, or 1% of HSE06's gap. From the vacuum, the 4 functionals' (0/-1) levels span 0.10 eV, or 5% of HSE06's gap. From the vacuum, the 4 functionals' (-1/-2) levels span 0.04 eV, or 2% of HSE06's gap.", "states": [{"charge": 1, "method": "HSE06", "net_spin_μB": 1, "structure": "One Nb lies 0.07 Å sideways from a site of Mo, with 1 N at 1.97 Å, 5 S at 2.46 (×4) and 2.52 Å and 6 Mo at 3.08 (×2), 3.20 (×2) and 3.23 (×2) Å. One N lies 0.67 Å inwards from a site of S, with 1 Nb at 1.97 Å and 2 Mo at 1.99 Å. The two sites are 2.39 Å apart. The Nb and the N are 1.96 Å apart.", "largest_moments_μB": ["Mo 0.17", "Mo 0.17", "Nb 0.12", "Mo 0.10", "Mo 0.10", "N -0.06"], "Bader_charges_e": ["Nb +1.86", "N -1.18"], "one_electron_levels_in_the_gap_eV": {"HSE06": ["0.80: up, empty, 40% on Mo, 36% on S, 18% on N, 6% on Nb", "0.28: down, empty, 64% on Mo, 26% on S, 7% on Nb", "0.83: down, empty, 41% on Mo, 36% on S, 13% on N, 9% on Nb"]}, "charge_correction_eV": 0.72, "nearest_atoms": ["Nb 0.00 -0.88 -0.04", "N 0.00 0.88 0.82", "Mo 1.50 1.81 -0.10", "Mo -1.50 1.80 -0.10", "S 1.62 -1.86 1.52", "S -1.62 -1.86 1.52", "S 1.64 -1.89 -1.57", "S -1.64 -1.89 -1.57", "S 0.00 0.93 -1.80", "S 3.08 0.87 1.49", "S -3.08 0.87 1.49", "S -1.55 3.59 1.49", "S 1.55 3.59 1.49", "Mo 1.59 -3.69 -0.01", "Mo -1.59 -3.69 -0.01", "Mo -3.20 -0.97 -0.02", "Mo 3.20 -0.97 -0.02"], "next_states_found": [{"higher_by_eV": {"HSE06": 0.35}, "net_spin_μB": 3, "structure": "One Nb lies 0.11 Å sideways from a site of Mo, with 1 N at 1.97 Å, 5 S at 2.46 (×4) and 2.49 Å and 6 Mo at 3.05 (×2), 3.19 (×2) and 3.29 (×2) Å. One N lies 0.61 Å inwards from a site of S, with 1 Nb at 1.97 Å and 2 Mo at 2.01 Å. The two sites are 2.39 Å apart. The Nb and the N are 1.97 Å apart."}]}, {"charge": 0, "method": "HSE06", "net_spin_μB": 0, "structure": "One Nb lies 0.07 Å sideways from a site of Mo, with 1 N at 1.99 Å, 5 S at 2.45 (×4) and 2.51 Å and 6 Mo at 3.05 (×2), 3.19 (×2) and 3.23 (×2) Å. One N lies 0.66 Å inwards from a site of S, with 2 Mo at 1.97 Å and 1 Nb at 1.99 Å. The two sites are 2.39 Å apart. The Nb and the N are 1.99 Å apart.", "Bader_charges_e": ["Nb +1.84", "N -1.18"], "one_electron_levels_in_the_gap_eV": {"HSE06": ["0.87: empty, 41% on Mo, 36% on S, 15% on N, 8% on Nb"], "r²SCAN+rVV10 with spin–orbit coupling": ["0.52 (×2): empty"]}, "nearest_atoms": ["Nb 0.00 -0.89 -0.06", "N 0.00 0.89 0.83", "Mo 1.50 1.77 -0.10", "Mo -1.50 1.77 -0.10", "S 1.62 -1.86 1.51", "S -1.62 -1.87 1.51", "S 1.63 -1.90 -1.58", "S -1.63 -1.90 -1.58", "S 0.00 0.91 -1.81", "S 3.09 0.85 1.49", "S -3.09 0.85 1.49", "S -1.55 3.57 1.48", "S 1.55 3.57 1.48", "Mo 1.60 -3.70 -0.01", "Mo -1.60 -3.70 -0.01", "Mo 3.19 -0.97 -0.03", "Mo -3.19 -0.97 -0.03"], "next_states_found": [{"higher_by_eV": {"HSE06": 0.39}, "net_spin_μB": 2, "structure": "One Nb lies 0.07 Å sideways from a site of Mo, with 1 N at 1.99 Å, 5 S at 2.46 (×4) and 2.49 Å and 6 Mo at 3.08 (×2), 3.18 (×2) and 3.23 (×2) Å. One N lies 0.62 Å inwards from a site of S, with 1 Nb at 1.99 Å and 2 Mo at 2.01 Å. The two sites are 2.38 Å apart. The Nb and the N are 1.99 Å apart."}]}, {"charge": -1, "method": "HSE06", "net_spin_μB": 1, "structure": "One Nb lies 0.08 Å sideways from a site of Mo, with 1 N at 2.02 Å, 5 S at 2.45 (×4) and 2.48 Å and 6 Mo at 3.04 (×2), 3.17 (×2) and 3.23 (×2) Å. One N lies 0.61 Å inwards from a site of S, with 2 Mo at 1.99 Å and 1 Nb at 2.02 Å. The two sites are 2.39 Å apart. The Nb and the N are 2.02 Å apart.", "largest_moments_μB": ["N 0.34", "Mo 0.07", "Mo 0.07", "Mo 0.06", "Mo 0.06", "Mo 0.05", "Mo 0.05"], "Bader_charges_e": ["Nb +1.82", "N -1.17"], "one_electron_levels_in_the_gap_eV": {"HSE06": ["0.45: up, filled, 44% on Mo, 36% on S, 11% on N, 9% on Nb", "1.28: down, empty, 37% on Mo, 36% on S, 22% on N, 6% on Nb"], "r²SCAN+rVV10 with spin–orbit coupling": ["0.01: filled", "0.47: filled", "0.84: empty"]}, "charge_correction_eV": 0.77, "nearest_atoms": ["Nb 0.00 -0.89 -0.08", "N 0.00 0.89 0.87", "Mo 1.50 1.75 -0.10", "Mo -1.50 1.75 -0.10", "S 1.59 -1.86 1.52", "S -1.59 -1.86 1.52", "S 1.62 -1.91 -1.60", "S -1.62 -1.91 -1.60", "S 0.00 0.90 -1.80", "S 3.08 0.85 1.49", "S -3.08 0.85 1.49", "S -1.54 3.55 1.49", "S 1.55 3.55 1.49", "Mo 1.59 -3.70 -0.02", "Mo -1.59 -3.70 -0.02", "Mo 3.17 -0.97 -0.04", "Mo -3.17 -0.97 -0.04"]}, {"charge": -2, "method": "HSE06", "net_spin_μB": 0, "structure": "One Nb lies 0.10 Å sideways from a site of Mo, with 1 N at 2.03 Å, 5 S at 2.44 (×2) and 2.46 (×3) Å and 6 Mo at 3.00 (×2), 3.16 (×2) and 3.25 (×2) Å. One N lies 0.56 Å inwards and 0.05 Å sideways from a site of S, with 2 Mo at 1.99 Å and 1 Nb at 2.03 Å. The two sites are 2.39 Å apart. The Nb and the N are 2.03 Å apart.", "Bader_charges_e": ["Nb +1.82", "N -1.24"], "one_electron_levels_in_the_gap_eV": {"HSE06": ["0.05: filled, 52% on Mo, 32% on S, 9% on Nb, 8% on N", "0.21 (×2): filled, 66% on Mo, 27% on S, 5% on Nb", "0.83: filled, 40% on Mo, 35% on S, 18% on N, 7% on Nb"], "r²SCAN+rVV10 with spin–orbit coupling": ["0.07 (×2): filled", "0.11 (×2): filled", "0.22 (×2): filled", "0.79 (×2): filled"]}, "charge_correction_eV": 3.1, "nearest_atoms": ["Nb 0.00 -0.88 -0.09", "N 0.00 0.88 0.92", "Mo -1.49 1.72 -0.10", "Mo 1.49 1.72 -0.10", "S 1.57 -1.87 1.52", "S -1.57 -1.87 1.52", "S 1.61 -1.92 -1.61", "S -1.60 -1.92 -1.61", "S 0.00 0.88 -1.82", "S 3.07 0.85 1.49", "S -3.07 0.85 1.49", "S -1.55 3.51 1.49", "S 1.55 3.51 1.49", "Mo 3.15 -0.98 -0.04", "Mo -3.15 -0.98 -0.04", "Mo 1.58 -3.72 -0.02", "Mo -1.58 -3.72 -0.02"]}], "run_times": ["r²SCAN+rVV10 single point in our DFT code (48 atoms): 16 s on 4 vCPUs (AMD EPYC).", "r²SCAN+rVV10 rough relaxations of the search, up to eight in turn, in our DFT code, 16 runs (48 atoms): 81 to 893 s each on 4 vCPUs (AMD EPYC, Intel Xeon).", "relaxations with a learned potential, and not DFT (48 atoms): 8 s on one shared H100.", "relaxations with the learned potential PET-MAD, and not DFT (48 atoms): 122 s on 16 vCPUs (AMD EPYC).", "r²SCAN+rVV10 single point in our DFT code, 5 runs (108 atoms): 28 to 201 s each on 16 vCPUs (AMD EPYC, Intel Xeon).", "r²SCAN+rVV10 relaxation in our DFT code, 10 runs (108 atoms): 95 to 370 s each on 16 vCPUs (AMD EPYC, Intel Xeon).", "HSE06 single point in our DFT code (108 atoms): 13 s on one H200.", "HSE06 relaxation in our DFT code, 7 runs (108 atoms): 14 to 33 s each on one H100.", "HSE06 search for a lower electronic state in our DFT code, 4 runs (108 atoms): 36 to 58 s each on one H100.", "screened hybrid single point in our DFT code (108 atoms): 24 s on one H200.", "screened hybrid single point with a search for a lower electronic state in our DFT code, 4 runs (108 atoms): 45 to 176 s each on one H100.", "rev-vdW-DF2 single point in our DFT code (108 atoms): 30 s on 16 vCPUs (AMD EPYC).", "rev-vdW-DF2 relaxation with a search for a lower electronic state in our DFT code, 4 runs (108 atoms): 119 to 319 s each on 16 vCPUs (Intel Xeon).", "r²SCAN+rVV10 search for a lower electronic state in our DFT code, 3 runs (108 atoms): 150 to 632 s each on 16 vCPUs (AMD EPYC, Intel Xeon).", "r²SCAN+rVV10 spin–orbit single point in our DFT code (108 atoms): 11 s on one H200.", "r²SCAN+rVV10 spin–orbit single point with a search for a lower electronic state in our DFT code, 3 runs (108 atoms): 18 to 33 s each on one H100."]}